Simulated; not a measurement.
{"material": "Ag(111) on LiGaO₂(100) (β-NaFeO₂ structure)", "family": "metal films on oxides and halides", "design": {"metal": "Ag(111)", "substrate": "LiGaO2(100)"}, "interface": "Ag(111) on LiGaO₂(100) (β-NaFeO₂ structure)", "metal_structure": "fcc", "model": "A clean film on a clean face, at 0 K. It is strained to a common cell with at least six of its atoms to a layer, and never to a smaller one or a multiple of that, even where the two lattices match, so it usually meets the face at many different sites. The work of adhesion is the work to part them, or twice the metal's surface energy if that is less. The contact angle follows from it by the Young–Dupré equation.", "method": "r²SCAN+rVV10 with PAW, in the DFT code. The learned potential PET-MAD searched for the face's reconstruction and the film's placing, and DFT relaxed the lowest that it found, with the ceramic's lower half held and the film's outer layers rigid. There is no dipole correction. The search had left different reconstructions on the slab's top and its underside, and the film was laid on each. The first is the top's, and the second is the underside's, copied to the top. The work is counted from the more stable interface, which is the first, to the lower of the two bare slabs and of the two free films. The structures, the distances and the work before the sides relax are that interface's. The ceramic's surface energy is that of a slab with the lower of those two reconstructions on both sides, by r²SCAN+rVV10, with its own PAW datasets and a smooth cutoff centred on 540 eV. Each material's crystal, the ceramic's surface energy and the metal's were calculated once beforehand, and aren't among this design's timed runs. The crystals are from the DFT code, and a surface energy whose method isn't given above is from the DFT code.", "check_against_measurements": {"summary": "The work of adhesion was compared with published wetting, mostly read at second hand (Harding 1970, Ogino 1973, Li 1992, Gladkikh 2015, and others). Nearly all is of liquid drops, whose works were divided by 0.78, the median ratio of the liquids' measured tensions to the calculated surface energies. On 46 pairs, changes were 0.73 J/m² off, against 0.84 for predicting none, but changes of substrate alone were no better than predicting none, and Fe, Co and Ni on silica came out about 1 J/m² too low. So the least change is supported only for a change of metal. A single contact angle, fitted to all pairs, does better, at 0.60. Pairs that reacted in the laboratory were left out, though some are allowed here, such as Ti on MgO. The angle was not scored, and the height and the barrier are unchecked. Three pairs that were found later, on Y₂O₃ and BaTiO₃, were missed by 0.4 to 0.6 J/m², and leave those figures nearly as they are. Only 16 of the listed crystals were compared, so the rest are unchecked, as are films of Sb, Bi and compounds.", "properties": {"work of adhesion": {"bar": "missed, with an error in a change of 0.73 J/m² where at most 0.45 was allowed, and 73% of signs right where 80% were needed", "least_change_taken_as_resolved": "0.8 J/m²"}}, "failed": {"a work of adhesion's change between two substrates": "an error in a change of 0.68 J/m², against a bar of 0.45 and 0.60 for predicting no change"}}, "known_limit": "The work to part is the strained film's, while the metal's surface energy is the unstrained one. The contact angle, the cap on the work of adhesion and any interface energy therefore mix the two, and may be biased where the strain changes the film's area by over 5%, as it does in this cell. The size of that bias wasn't calculated.", "caution": "Some of these results are doubtful; see the notes after them.", "work_of_adhesion_J_per_m2": 0.63, "work_to_part_J_per_m2": 0.63, "work_to_part_before_sides_relax_J_per_m2": 1.78, "work_to_part_by_PET_MAD_J_per_m2": null, "given_back_as_sides_relax_J_per_m2": null, "contact_angle_degrees": null, "metal_surface_energy_J_per_m2": 1.24, "ceramic_surface_energy_mean_of_both_faces_J_per_m2": 0.98, "first_layer_above_highest_ceramic_atom_angstrom": 2.23, "first_layer_to_nearest_ceramic_atom": {"Ag–O": {"least_angstrom": 2.21, "mean_angstrom": 2.9, "film_atoms": 14, "film_atoms_near_the_least": 5, "near_means_within_angstrom": 0.35}, "Ag–Ga": {"least_angstrom": 2.54, "mean_angstrom": 3.12, "film_atoms": 14, "film_atoms_near_the_least": 3, "near_means_within_angstrom": 0.35}, "Ag–Li": {"least_angstrom": 2.86, "mean_angstrom": 3.32, "film_atoms": 14, "film_atoms_near_the_least": 8, "near_means_within_angstrom": 0.35}}, "in_the_top_angstrom_of_a_cell_of_the_bare_face": "4 O, 2 Li and 2 Ga, for the reconstruction under the film", "area_angstrom2": 94.7, "film_principal_strains": [-0.001, -0.0584], "angle_as_laid_between_film_shortest_in_plane_bond_and_face_shortest_repeat_degrees": 28.6, "k_mesh": [5, 2, 1], "electron_barrier_with_HSE06_edges_eV": 2.16, "ceramic_HSE06_gap_on_its_mesh_eV": 5.14, "barrier_range_over_the_middle_atoms_eV": 1.45, "barrier_definition": "The bulk's HSE06 conduction edge, lined up on the electrostatic potential at the slab's middle atoms, less the slab's r²SCAN+rVV10 Fermi level. The range is the span of those atoms' line-ups. That span is between single sites of a thin, relaxed slab, and isn't the mean's error. In 173 test designs the innermost atoms alone moved the mean by at most about 0.25 eV.", "crystals": ["LiGaO₂ is indexed in Pna21, with a = 5.373 Å, b = 6.331 Å, c = 4.986 Å, as DFT relaxed it. It started from the Crystallography Open Database's entry 1526802, which PET-MAD relaxed first."], "structure_relaxed_by_PET_MAD": {"cell_angstrom": [[0.0, 4.986, 0.0], [-18.994, 0.0, 0.0], [0.0, 0.0, 29.451]], "elements": ["O", "O", "O", "Ga", "Ga", "Ga", "Li", "Li", "Li", "O", "O", "O", "O", "O", "O", "Li", "Li", "Li", "Ga", "Ga", "Ga", "O", "O", "O", "O", "O", "O", "Ga", "Ga", "Ga", "Li", "Li", "Li", "O", "O", "O", "O", "O", "O", "Li", "Li", "Li", "Ga", "Ga", "Ga", "O", "O", "O", "O", "O", "O", "Ga", "Ga", "Ga", "Li", "Li", "Li", "O", "O", "O", "O", "O", "O", "Li", "Li", "Li", "Ga", "Ga", "Ga", "O", "O", "O", "O", "O", "O", "Ga", "Ga", "Ga", "Li", "Li", "Li", "O", "O", "O", "O", "O", "O", "Li", "Li", "Li", "Ga", "Ga", "Ga", "O", "O", "O", "Ag", "Ag", "Ag", "Ag", "Ag", "Ag", "Ag", "Ag", "Ag", "Ag", "Ag", "Ag", "Ag", "Ag", "Ag", "Ag", "Ag", "Ag", "Ag", "Ag", "Ag", "Ag", "Ag", "Ag", "Ag", "Ag", "Ag", "Ag", "Ag", "Ag", "Ag", "Ag", "Ag", "Ag", "Ag", "Ag", "Ag", "Ag", "Ag", "Ag", "Ag", "Ag", "Ag", "Ag", "Ag", "Ag", "Ag", "Ag", "Ag", "Ag", "Ag", "Ag", "Ag", "Ag", "Ag", "Ag"], "positions_angstrom": [[-2.401, 0.642, 5.5], [-8.732, 0.642, 5.5], [-15.063, 0.642, 5.5], [-3.971, 0.051, 6.17], [-10.302, 0.051, 6.17], [-16.633, 0.051, 6.17], [-18.28, 2.515, 5.519], [-5.618, 2.515, 5.519], [-11.949, 2.515, 5.519], [-5.557, 0.669, 5.578], [-11.889, 0.669, 5.578], [-18.22, 0.669, 5.578], [-0.811, 3.185, 6.207], [-7.142, 3.185, 6.207], [-13.473, 3.185, 6.207], [-2.34, 2.503, 5.521], [-8.672, 2.503, 5.521], [-15.003, 2.503, 5.521], [-0.82, 4.982, 6.258], [-7.151, 4.982, 6.258], [-13.483, 4.982, 6.258], [-3.992, 3.185, 6.326], [-10.323, 3.185, 6.326], [-16.655, 3.185, 6.326], [-0.87, 0.578, 8.069], [-7.202, 0.578, 8.069], [-13.533, 0.578, 8.069], [-3.97, 2.577, 8.057], [-10.301, 2.577, 8.057], [-16.633, 2.577, 8.057], [-0.788, 2.545, 7.984], [-7.119, 2.545, 7.984], [-13.45, 2.545, 7.984], [-3.9, 0.679, 8.064], [-10.231, 0.679, 8.064], [-16.563, 0.679, 8.064], [-2.444, 3.165, 8.901], [-8.775, 3.165, 8.901], [-15.106, 3.165, 8.901], [-5.544, 0.05, 8.96], [-11.876, 0.05, 8.96], [-18.207, 0.05, 8.96], [-2.368, 0.029, 8.968], [-8.699, 0.029, 8.968], [-15.03, 0.029, 8.968], [-5.466, 3.073, 9.004], [-11.798, 3.073, 9.004], [-18.129, 3.073, 9.004], [-2.369, 0.578, 10.727], [-8.707, 0.585, 10.721], [-15.033, 0.585, 10.722], [-5.563, 2.537, 10.77], [-11.889, 2.541, 10.77], [-18.218, 2.537, 10.773], [-2.417, 2.554, 10.79], [-8.752, 2.556, 10.779], [-15.079, 2.557, 10.781], [-5.644, 0.68, 10.844], [-11.971, 0.685, 10.846], [-18.302, 0.68, 10.848], [-0.748, 3.175, 11.603], [-7.089, 3.18, 11.59], [-13.417, 3.184, 11.583], [-3.986, 0.047, 11.672], [-10.315, 0.057, 11.674], [-16.636, 0.052, 11.673], [-0.849, 0.038, 11.641], [-7.19, 0.041, 11.632], [-13.515, 0.045, 11.636], [-4.077, 3.065, 11.742], [-10.399, 3.076, 11.728], [-16.734, 3.072, 11.741], [-0.899, 0.59, 13.414], [-7.244, 0.608, 13.396], [-13.562, 0.618, 13.4], [-4.053, 2.542, 13.53], [-10.376, 2.569, 13.517], [-16.679, 2.552, 13.529], [-0.772, 2.544, 13.527], [-7.132, 2.558, 13.509], [-13.444, 2.565, 13.494], [-3.911, 0.683, 13.567], [-10.231, 0.709, 13.578], [-16.544, 0.692, 13.561], [-2.467, 3.185, 14.257], [-8.803, 3.213, 14.258], [-15.094, 3.209, 14.237], [-5.596, 4.958, 14.105], [-11.91, 4.984, 14.115], [-18.217, 4.953, 14.111], [-2.378, 5.033, 14.402], [-8.703, 5.062, 14.422], [-15.013, 5.056, 14.42], [-5.528, 3.11, 14.44], [-11.859, 3.136, 14.397], [-18.145, 3.102, 14.474], [-6.385, 8.178, 16.581], [-5.047, 5.716, 16.813], [-9.109, 8.133, 16.694], [-7.771, 5.66, 16.79], [-11.859, 8.116, 16.622], [-10.484, 5.635, 16.748], [-14.604, 8.142, 16.659], [-13.249, 5.636, 16.724], [-17.334, 8.202, 16.649], [-15.945, 5.681, 16.81], [-20.014, 8.231, 16.626], [-18.669, 5.731, 16.814], [-22.692, 8.224, 16.703], [-21.345, 5.729, 16.86], [-6.434, 4.784, 19.156], [-5.078, 7.308, 19.146], [-9.151, 4.778, 19.194], [-7.78, 7.299, 19.127], [-11.861, 4.768, 19.111], [-10.506, 7.283, 19.113], [-14.567, 4.779, 19.195], [-13.215, 7.284, 19.099], [-17.285, 4.793, 19.164], [-15.937, 7.308, 19.137], [-19.995, 4.797, 19.209], [-18.646, 7.311, 19.148], [-22.716, 4.801, 19.21], [-21.356, 7.317, 19.174], [-6.432, 6.384, 21.598], [-5.076, 3.891, 21.598], [-9.146, 6.384, 21.598], [-7.789, 3.891, 21.598], [-11.859, 6.384, 21.598], [-10.502, 3.891, 21.598], [-14.573, 6.384, 21.598], [-13.216, 3.891, 21.598], [-17.286, 6.384, 21.598], [-15.929, 3.891, 21.598], [-20.0, 6.384, 21.598], [-18.643, 3.891, 21.598], [-22.713, 6.384, 21.598], [-21.356, 3.891, 21.598], [-6.432, 8.046, 23.951], [-5.076, 5.553, 23.951], [-9.146, 8.046, 23.951], [-7.789, 5.553, 23.951], [-11.859, 8.046, 23.951], [-10.502, 5.553, 23.951], [-14.573, 8.046, 23.951], [-13.216, 5.553, 23.951], [-17.286, 8.046, 23.951], [-15.929, 5.553, 23.951], [-19.999, 8.046, 23.951], [-18.643, 5.553, 23.951], [-22.713, 8.046, 23.951], [-21.356, 5.553, 23.951]]}, "structure_relaxed_by_DFT": {"cell_angstrom": [[0.0, 4.986, 0.0], [-18.994, 0.0, 0.0], [0.0, 0.0, 29.451]], "elements": ["O", "O", "O", "Ga", "Ga", "Ga", "Li", "Li", "Li", "O", "O", "O", "O", "O", "O", "Li", "Li", "Li", "Ga", "Ga", "Ga", "O", "O", "O", "O", "O", "O", "Ga", "Ga", "Ga", "Li", "Li", "Li", "O", "O", "O", "O", "O", "O", "Li", "Li", "Li", "Ga", "Ga", "Ga", "O", "O", "O", "O", "O", "O", "Ga", "Ga", "Ga", "Li", "Li", "Li", "O", "O", "O", "O", "O", "O", "Li", "Li", "Li", "Ga", "Ga", "Ga", "O", "O", "O", "O", "O", "O", "Ga", "Ga", "Ga", "Li", "Li", "Li", "O", "O", "O", "O", "O", "O", "Li", "Li", "Li", "Ga", "Ga", "Ga", "O", "O", "O", "Ag", "Ag", "Ag", "Ag", "Ag", "Ag", "Ag", "Ag", "Ag", "Ag", "Ag", "Ag", "Ag", "Ag", "Ag", "Ag", "Ag", "Ag", "Ag", "Ag", "Ag", "Ag", "Ag", "Ag", "Ag", "Ag", "Ag", "Ag", "Ag", "Ag", "Ag", "Ag", "Ag", "Ag", "Ag", "Ag", "Ag", "Ag", "Ag", "Ag", "Ag", "Ag", "Ag", "Ag", "Ag", "Ag", "Ag", "Ag", "Ag", "Ag", "Ag", "Ag", "Ag", "Ag", "Ag", "Ag"], "positions_angstrom": [[-2.401, 0.642, 5.5], [-8.732, 0.642, 5.5], [-15.063, 0.642, 5.5], [-3.971, 0.051, 6.17], [-10.302, 0.051, 6.17], [-16.633, 0.051, 6.17], [-18.28, 2.515, 5.519], [-5.618, 2.515, 5.519], [-11.949, 2.515, 5.519], [-5.557, 0.669, 5.578], [-11.889, 0.669, 5.578], [-18.22, 0.669, 5.578], [-0.811, 3.185, 6.207], [-7.142, 3.185, 6.207], [-13.473, 3.185, 6.207], [-2.34, 2.503, 5.521], [-8.672, 2.503, 5.521], [-15.003, 2.503, 5.521], [-0.82, 4.982, 6.258], [-7.151, 4.982, 6.258], [-13.483, 4.982, 6.258], [-3.992, 3.185, 6.326], [-10.323, 3.185, 6.326], [-16.655, 3.185, 6.326], [-0.87, 0.578, 8.069], [-7.202, 0.578, 8.069], [-13.533, 0.578, 8.069], [-3.97, 2.577, 8.057], [-10.301, 2.577, 8.057], [-16.633, 2.577, 8.057], [-0.788, 2.545, 7.984], [-7.119, 2.545, 7.984], [-13.45, 2.545, 7.984], [-3.9, 0.679, 8.064], [-10.231, 0.679, 8.064], [-16.563, 0.679, 8.064], [-2.444, 3.165, 8.901], [-8.775, 3.165, 8.901], [-15.106, 3.165, 8.901], [-5.544, 0.05, 8.96], [-11.876, 0.05, 8.96], [-18.207, 0.05, 8.96], [-2.368, 0.029, 8.968], [-8.699, 0.029, 8.968], [-15.03, 0.029, 8.968], [-5.466, 3.073, 9.004], [-11.798, 3.073, 9.004], [-18.129, 3.073, 9.004], [-2.368, 0.586, 10.721], [-8.705, 0.594, 10.716], [-15.031, 0.593, 10.717], [-5.558, 2.537, 10.77], [-11.887, 2.539, 10.766], [-18.216, 2.537, 10.77], [-2.417, 2.557, 10.794], [-8.749, 2.559, 10.782], [-15.078, 2.56, 10.786], [-5.639, 0.681, 10.838], [-11.965, 0.684, 10.835], [-18.296, 0.68, 10.84], [-0.746, 3.179, 11.596], [-7.086, 3.185, 11.581], [-13.414, 3.188, 11.574], [-3.981, 0.054, 11.67], [-10.31, 0.062, 11.668], [-16.631, 0.058, 11.671], [-0.848, 0.042, 11.63], [-7.189, 0.046, 11.625], [-13.512, 0.048, 11.625], [-4.074, 3.076, 11.739], [-10.397, 3.085, 11.717], [-16.732, 3.081, 11.733], [-0.889, 0.6, 13.393], [-7.241, 0.619, 13.38], [-13.548, 0.63, 13.379], [-4.041, 2.548, 13.526], [-10.362, 2.572, 13.504], [-16.669, 2.558, 13.519], [-0.769, 2.556, 13.516], [-7.13, 2.568, 13.492], [-13.44, 2.576, 13.482], [-3.903, 0.691, 13.56], [-10.23, 0.712, 13.564], [-16.533, 0.7, 13.556], [-2.461, 3.195, 14.268], [-8.794, 3.22, 14.246], [-15.087, 3.219, 14.23], [-5.596, 4.959, 14.072], [-11.907, 4.981, 14.081], [-18.212, 4.952, 14.079], [-2.362, 5.049, 14.394], [-8.697, 5.075, 14.412], [-14.991, 5.072, 14.412], [-5.523, 3.122, 14.432], [-11.85, 3.142, 14.387], [-18.136, 3.115, 14.467], [-6.383, 8.185, 16.546], [-5.05, 5.725, 16.789], [-9.108, 8.164, 16.679], [-7.773, 5.682, 16.762], [-11.858, 8.138, 16.597], [-10.481, 5.66, 16.705], [-14.603, 8.169, 16.648], [-13.25, 5.66, 16.684], [-17.334, 8.209, 16.621], [-15.937, 5.698, 16.778], [-20.016, 8.242, 16.613], [-18.664, 5.738, 16.789], [-22.694, 8.237, 16.682], [-21.344, 5.747, 16.833], [-6.436, 4.787, 19.1], [-5.078, 7.314, 19.093], [-9.153, 4.781, 19.144], [-7.782, 7.301, 19.09], [-11.86, 4.782, 19.05], [-10.505, 7.29, 19.07], [-14.565, 4.781, 19.144], [-13.215, 7.291, 19.061], [-17.282, 4.799, 19.106], [-15.933, 7.31, 19.096], [-19.993, 4.801, 19.156], [-18.645, 7.318, 19.097], [-22.717, 4.807, 19.157], [-21.354, 7.324, 19.128], [-6.432, 6.374, 21.511], [-5.076, 3.88, 21.511], [-9.146, 6.374, 21.511], [-7.789, 3.88, 21.511], [-11.859, 6.374, 21.511], [-10.502, 3.88, 21.511], [-14.573, 6.374, 21.511], [-13.216, 3.88, 21.511], [-17.286, 6.374, 21.511], [-15.929, 3.88, 21.511], [-20.0, 6.374, 21.511], [-18.643, 3.88, 21.511], [-22.713, 6.374, 21.511], [-21.356, 3.88, 21.511], [-6.432, 8.036, 23.864], [-5.076, 5.543, 23.864], [-9.146, 8.036, 23.864], [-7.789, 5.543, 23.864], [-11.859, 8.036, 23.864], [-10.502, 5.543, 23.864], [-14.573, 8.036, 23.864], [-13.216, 5.543, 23.864], [-17.286, 8.036, 23.864], [-15.929, 5.543, 23.864], [-20.0, 8.036, 23.864], [-18.643, 5.543, 23.864], [-22.713, 8.036, 23.864], [-21.356, 5.543, 23.864]]}, "notes_on_the_results": {"warnings": ["The interface on the other reconstruction lies within 0.1 J/m² of this one, which is too near to tell which would form. It has a height of 2.64 Å. It has a barrier of 1.21 eV.", "The film lies on a reconstruction that, when bare, is 0.67 J/m² above the other. The work to part assumes that the face has time to rebuild as it's bared, and would be 1.30 J/m² if it hadn't.", "The face's reconstructions come from short searches, so the film or the bare face may prefer yet another."], "why_null": "work_to_part_by_PET_MAD_J_per_m2 and given_back_as_sides_relax_J_per_m2 weren't calculated for the slabs that give the work to part. Values of contact_angle_degrees that aren't known to be sound are left out."}, "run_times": ["search of a film's placings with PET-MAD (152 atoms): 95 s on 16 vCPUs (AMD EPYC).", "r²SCAN+rVV10 relaxation of a slab, 5 runs (56 to 152 atoms): 110 to 605 s each on 16 vCPUs (AMD EPYC, Intel Xeon).", "r²SCAN+rVV10 single point of a bare slab, 2 runs (96 atoms): 49 to 66 s each on 16 vCPUs (Intel Xeon).", "r²SCAN+rVV10 single point of a bare film in the DFT code, 2 runs (56 atoms): 155 to 213 s each on 16 vCPUs (Intel Xeon).", "r²SCAN+rVV10 single point of a joined cell, 2 runs (152 atoms): 155 to 367 s each on 16 vCPUs (Intel Xeon).", "r²SCAN+rVV10 single point of a crystal (16 atoms): 12 s on 16 vCPUs (Intel Xeon).", "HSE06 single point of a crystal (16 atoms): 16 s on 16 vCPUs (AMD EPYC).", "search of a film's placings with PET-MAD (152 atoms): 75 s on 16 vCPUs (AMD EPYC).", "r²SCAN+rVV10 relaxation of a joined cell (152 atoms): 243 s on 16 vCPUs (AMD EPYC).", "r²SCAN+rVV10 relaxation of a bare slab, 2 runs (96 atoms): 193 to 279 s each on 16 vCPUs (Intel Xeon).", "r²SCAN+rVV10 relaxation of a bare film in the DFT code, 2 runs (56 atoms): 112 to 480 s each on 16 vCPUs (AMD EPYC, Intel Xeon)."]}